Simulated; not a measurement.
{"series": "Ions by the loss of X from RuX2, in the gas", "what_changes": "the ligand X", "about": "These values are gathered from the members' own records, and the series may have further members that aren't given here. A pair of members is compared in the methods that have both. The methods disagree on it if two put it in opposite orders, each by more than any stated margin, and it's otherwise too close to tell if one is within that margin. Signs are counted likewise. A percentage is null where the mean size is within the margin. Agreement between methods doesn't show that they're right.", "quantities": [{"quantity": "the threshold at 0 K of dissociative attachment, with the electron on what is lost, in eV", "methods_and_checks": ["A threshold is the least energy that an electron has to bring for the parts at rest, with no barrier or resonance calculated, and a negative one means that the step gives out energy. Single points in PySCF, in a triple-zeta basis with diffuse functions (quadruple zeta for CCSD(T)), on ωB97X-D3(BJ) structures, with a shared spin–orbit shift and, unless the value is vertical, zero-point energy. A member may never have been made. Each ion has the lowest form that any start reached. Other isomers weren't searched for, and may lie lower. Thresholds of attachment aren't checked against measurements."], "members": [{"member": "e⁻ + RuCp2 → RuCp + Cp⁻ (X = Cp)", "note": "ωB97M-V is 0.39 eV from CCSD(T) for this value, so the main value is unsure.", "ωB97M-V": 4.07, "PBE0-D3(BJ)": 4.12, "r²SCAN-D4": 4.17, "B2GP-PLYP-D3(BJ)": 4.46, "CCSD(T)": 4.46}, {"member": "e⁻ + Ru(MeCp)2 → Ru(MeCp) + MeCp⁻ (X = MeCp, methylcyclopentadienyl)", "ωB97M-V": 4.26, "PBE0-D3(BJ)": 4.28, "r²SCAN-D4": 4.29, "B2GP-PLYP-D3(BJ)": 4.64}, {"member": "e⁻ + Ru(EtCp)2 → Ru(EtCp) + EtCp⁻ (X = EtCp, ethylcyclopentadienyl)", "ωB97M-V": 4.25, "PBE0-D3(BJ)": 4.24, "r²SCAN-D4": 4.24, "B2GP-PLYP-D3(BJ)": 4.59}, {"member": "e⁻ + Ru(iPrCp)2 → Ru(iPrCp) + iPrCp⁻ (X = iPrCp, isopropylcyclopentadienyl)", "ωB97M-V": 4.26, "PBE0-D3(BJ)": 4.26, "r²SCAN-D4": 4.25, "B2GP-PLYP-D3(BJ)": 4.62}, {"member": "e⁻ + Ru(allyl)2 → Ru(allyl) + allyl⁻ (X = allyl, allyl)", "note": "The triplet of Ru(allyl)2 lies too close to its singlet to be sure of its spin.", "ωB97M-V": 2.57, "PBE0-D3(BJ)": 2.66, "r²SCAN-D4": 2.81, "B2GP-PLYP-D3(BJ)": 2.87, "CCSD(T)": 2.9}, {"member": "e⁻ + RuH2 → RuH + H⁻ (X = H)", "ωB97M-V": 1.86, "PBE0-D3(BJ)": 1.92, "r²SCAN-D4": 1.97, "B2GP-PLYP-D3(BJ)": 2.01, "CCSD(T)": 1.9}, {"member": "e⁻ + RuMe2 → RuMe + CH3⁻ (X = Me)", "ωB97M-V": 2.25, "PBE0-D3(BJ)": 2.36, "r²SCAN-D4": 2.43, "B2GP-PLYP-D3(BJ)": 2.34, "CCSD(T)": 2.27}, {"member": "e⁻ + RuF2 → RuF + F⁻ (X = F)", "ωB97M-V": 1.7, "PBE0-D3(BJ)": 1.93, "r²SCAN-D4": 2.15, "B2GP-PLYP-D3(BJ)": 1.83, "CCSD(T)": 2.0}, {"member": "e⁻ + RuCl2 → RuCl + Cl⁻ (X = Cl)", "ωB97M-V": 0.23, "PBE0-D3(BJ)": 0.48, "r²SCAN-D4": 0.65, "B2GP-PLYP-D3(BJ)": 0.41, "CCSD(T)": 0.53}, {"member": "e⁻ + RuBr2 → RuBr + Br⁻ (X = Br)", "ωB97M-V": -0.14, "PBE0-D3(BJ)": 0.12, "r²SCAN-D4": 0.29, "B2GP-PLYP-D3(BJ)": 0.07, "CCSD(T)": 0.14}, {"member": "e⁻ + RuI2 → RuI + I⁻ (X = I)", "ωB97M-V": -0.46, "PBE0-D3(BJ)": -0.13, "r²SCAN-D4": -0.02, "B2GP-PLYP-D3(BJ)": -0.19, "CCSD(T)": -0.2}, {"member": "e⁻ + Ru(NH2)2 → Ru(NH2) + NH2⁻ (X = NH2, amido)", "note": "The quintet of Ru(NH2)2 lies too close to its triplet to be sure of its spin.", "ωB97M-V": 2.42, "PBE0-D3(BJ)": 2.57, "r²SCAN-D4": 2.67, "B2GP-PLYP-D3(BJ)": 2.53, "CCSD(T)": 2.51}, {"member": "e⁻ + Ru(NMe2)2 → Ru(NMe2) + NMe2⁻ (X = NMe2, dimethylamido)", "ωB97M-V": 2.32, "PBE0-D3(BJ)": 2.41, "r²SCAN-D4": 2.52, "B2GP-PLYP-D3(BJ)": 2.56, "CCSD(T)": 2.59}, {"member": "e⁻ + Ru(OH)2 → Ru(OH) + OH⁻ (X = OH, hydroxo)", "ωB97M-V": 2.17, "PBE0-D3(BJ)": 2.37, "r²SCAN-D4": 2.47, "B2GP-PLYP-D3(BJ)": 2.26, "CCSD(T)": 2.36}, {"member": "e⁻ + Ru(OMe)2 → Ru(OMe) + OCH3⁻ (X = OMe, methoxo)", "ωB97M-V": 1.84, "PBE0-D3(BJ)": 2.0, "r²SCAN-D4": 2.09, "B2GP-PLYP-D3(BJ)": 2.01, "CCSD(T)": 2.08}, {"member": "e⁻ + Ru(O2CH)2 → Ru(O2CH) + O2CH⁻ (X = O2CH, formato)", "ωB97M-V": 0.99, "PBE0-D3(BJ)": 1.05, "r²SCAN-D4": 1.24, "B2GP-PLYP-D3(BJ)": 0.97, "CCSD(T)": 1.15}, {"member": "e⁻ + Ru(OAc)2 → Ru(OAc) + OAc⁻ (X = OAc, acetato)", "ωB97M-V": 1.33, "PBE0-D3(BJ)": 1.41, "r²SCAN-D4": 1.61, "B2GP-PLYP-D3(BJ)": 1.33}, {"member": "e⁻ + Ru(acac)2 → Ru(acac) + acac⁻ (X = acac, acetylacetonato)", "note": "The quartet of Ru(acac) lies too close to its doublet to be sure of its spin.", "ωB97M-V": 1.71, "PBE0-D3(BJ)": 1.85, "r²SCAN-D4": 2.04, "B2GP-PLYP-D3(BJ)": 1.88}, {"member": "e⁻ + Ru(Me-amd)2 → Ru(Me-amd) + Me-amd⁻ (X = Me-amd, N,N'-dimethylacetamidinato)", "note": "The doublet of Ru(Me-amd) lies too close to its quartet to be sure of its spin.", "ωB97M-V": 2.74, "PBE0-D3(BJ)": 2.87, "r²SCAN-D4": 2.93, "B2GP-PLYP-D3(BJ)": 2.93}, {"member": "e⁻ + Ru(dmae)2 → Ru(dmae) + dmae⁻ (X = dmae, 2-dimethylaminoethoxo)", "note": "The singlet of Ru(dmae)2 lies too close to its triplet to be sure of its spin. The quartet of Ru(dmae) lies too close to its doublet to be sure of its spin. Its own record has more doubts.", "ωB97M-V": 3.4, "PBE0-D3(BJ)": 3.42, "r²SCAN-D4": 3.39, "B2GP-PLYP-D3(BJ)": 3.56}], "agreement": {"margin": 0.05, "all methods": {"on_each_member's_sign": {"agree": 18, "disagree": 1, "too_close_to_tell": 1}, "on_each_pair's_order": {"agree": 177, "disagree": 5, "too_close_to_tell": 8}}, "PBE0-D3(BJ) against ωB97M-V": {"on_each_member's_sign": {"agree": 19, "disagree": 1}, "on_each_pair's_order": {"agree": 181, "disagree": 0, "too_close_to_tell": 9}, "mean_difference": 0.121, "mean_absolute_difference_as_percent_of_the_mean_size": 5.4, "mean_absolute_difference_in_changes_between_members_as_percent_of_their_mean_size": 6.7}, "r²SCAN-D4 against ωB97M-V": {"on_each_member's_sign": {"agree": 18, "disagree": 1, "too_close_to_tell": 1}, "on_each_pair's_order": {"agree": 179, "disagree": 3, "too_close_to_tell": 8}, "mean_difference": 0.221, "mean_absolute_difference_as_percent_of_the_mean_size": 10.0, "mean_absolute_difference_in_changes_between_members_as_percent_of_their_mean_size": 10.9}, "B2GP-PLYP-D3(BJ) against ωB97M-V": {"on_each_member's_sign": {"agree": 19, "disagree": 1}, "on_each_pair's_order": {"agree": 184, "disagree": 0, "too_close_to_tell": 6}, "mean_difference": 0.195, "mean_absolute_difference_as_percent_of_the_mean_size": 8.8, "mean_absolute_difference_in_changes_between_members_as_percent_of_their_mean_size": 8.4}, "CCSD(T) against ωB97M-V": {"on_each_member's_sign": {"agree": 12, "disagree": 1}, "on_each_pair's_order": {"agree": 74, "disagree": 3, "too_close_to_tell": 1}, "mean_difference": 0.221, "mean_absolute_difference_as_percent_of_the_mean_size": 12.5, "mean_absolute_difference_in_changes_between_members_as_percent_of_their_mean_size": 9.4}}}, {"quantity": "the threshold at 0 K of dissociative ionisation, in eV", "methods_and_checks": ["A threshold is the least energy that an electron has to bring for the parts at rest, with no barrier or resonance calculated, and a negative one means that the step gives out energy. Single points in PySCF, in a triple-zeta basis with diffuse functions (quadruple zeta for CCSD(T)), on ωB97X-D3(BJ) structures, with a shared spin–orbit shift and, unless the value is vertical, zero-point energy. A member may never have been made. Each ion has the lowest form that any start reached. Other isomers weren't searched for, and may lie lower. The check that follows covers only the members that are marked as within it. On 16 measured thresholds of dissociative ionisation (of halomethanes, three hydrides and three carbonyls), ωB97M-V is off by a mean of 0.25 eV (2.1%), which passes the limit of 3% that was set beforehand, as do its trends."], "members": [{"member": "e⁻ + RuCp2 → RuCp⁺ + Cp + 2 e⁻ (X = Cp)", "ωB97M-V": 11.59, "PBE0-D3(BJ)": 11.59, "r²SCAN-D4": 11.59, "B2GP-PLYP-D3(BJ)": 11.89, "CCSD(T)": 11.92}, {"member": "e⁻ + Ru(MeCp)2 → Ru(MeCp)⁺ + MeCp + 2 e⁻ (X = MeCp, methylcyclopentadienyl)", "ωB97M-V": 11.41, "PBE0-D3(BJ)": 11.36, "r²SCAN-D4": 11.34, "B2GP-PLYP-D3(BJ)": 11.71}, {"member": "e⁻ + Ru(EtCp)2 → Ru(EtCp)⁺ + EtCp + 2 e⁻ (X = EtCp, ethylcyclopentadienyl)", "ωB97M-V": 11.43, "PBE0-D3(BJ)": 11.35, "r²SCAN-D4": 11.32, "B2GP-PLYP-D3(BJ)": 11.7}, {"member": "e⁻ + Ru(iPrCp)2 → Ru(iPrCp)⁺ + iPrCp + 2 e⁻ (X = iPrCp, isopropylcyclopentadienyl)", "ωB97M-V": 11.47, "PBE0-D3(BJ)": 11.38, "r²SCAN-D4": 11.34, "B2GP-PLYP-D3(BJ)": 11.73}, {"member": "e⁻ + Ru(dmpd)2 → Ru(dmpd)⁺ + dmpd + 2 e⁻ (X = dmpd, 2,4-dimethylpentadienyl)", "note": "In the reference determinant of B2GP-PLYP-D3(BJ), dmpd is a mixture of spins (⟨S²⟩ is 0.94, against 0.75 for a pure doublet), which makes B2GP-PLYP-D3(BJ) less sure.", "ωB97M-V": 10.32, "PBE0-D3(BJ)": 10.14, "r²SCAN-D4": 10.12, "B2GP-PLYP-D3(BJ)": 10.75}, {"member": "e⁻ + Ru(allyl)2 → Ru(allyl)⁺ + allyl + 2 e⁻ (X = allyl, allyl)", "note": "ωB97M-V is 0.43 eV from CCSD(T) for this value, so the main value is unsure. CCSD(T) is unsure, since its triples move it by 0.71 eV for this value. Its own record has more doubts.", "ωB97M-V": 9.55, "PBE0-D3(BJ)": 9.55, "r²SCAN-D4": 9.67, "B2GP-PLYP-D3(BJ)": 9.97, "CCSD(T)": 9.98}, {"member": "e⁻ + RuH2 → RuH⁺ + H + 2 e⁻ (X = H)", "note": "The methods disagree on the spin of RuH⁺: the triplet is lower in ωB97M-V, by up to 0.20 eV. The relaxed RuH⁺ is taken as the quintet in every method.", "ωB97M-V": 10.85, "PBE0-D3(BJ)": 10.77, "r²SCAN-D4": 10.98, "B2GP-PLYP-D3(BJ)": 10.72, "CCSD(T)": 10.78}, {"member": "e⁻ + RuMe2 → RuMe⁺ + CH3 + 2 e⁻ (X = Me)", "note": "The triplet of RuMe⁺ lies too close to its quintet to be sure of its spin.", "ωB97M-V": 9.81, "PBE0-D3(BJ)": 9.74, "r²SCAN-D4": 9.76, "B2GP-PLYP-D3(BJ)": 9.73, "CCSD(T)": 9.75}, {"member": "e⁻ + RuF2 → RuF⁺ + F + 2 e⁻ (X = F)", "ωB97M-V": 13.35, "PBE0-D3(BJ)": 13.36, "r²SCAN-D4": 13.6, "B2GP-PLYP-D3(BJ)": 13.4, "CCSD(T)": 13.48}, {"member": "e⁻ + RuCl2 → RuCl⁺ + Cl + 2 e⁻ (X = Cl)", "ωB97M-V": 12.11, "PBE0-D3(BJ)": 12.15, "r²SCAN-D4": 12.27, "B2GP-PLYP-D3(BJ)": 12.09, "CCSD(T)": 12.17}, {"member": "e⁻ + RuBr2 → RuBr⁺ + Br + 2 e⁻ (X = Br)", "ωB97M-V": 11.33, "PBE0-D3(BJ)": 11.44, "r²SCAN-D4": 11.57, "B2GP-PLYP-D3(BJ)": 11.39, "CCSD(T)": 11.45}, {"member": "e⁻ + RuI2 → RuI⁺ + I + 2 e⁻ (X = I)", "note": "The spin–orbit shift, which is only rough for a transition metal's ions, is 0.30 eV for this value.", "ωB97M-V": 10.45, "PBE0-D3(BJ)": 10.58, "r²SCAN-D4": 10.65, "B2GP-PLYP-D3(BJ)": 10.51, "CCSD(T)": 10.51}, {"member": "e⁻ + Ru(NH2)2 → Ru(NH2)⁺ + NH2 + 2 e⁻ (X = NH2, amido)", "note": "The quintet of Ru(NH2)2 lies too close to its triplet to be sure of its spin.", "ωB97M-V": 10.39, "PBE0-D3(BJ)": 10.36, "r²SCAN-D4": 10.46, "B2GP-PLYP-D3(BJ)": 10.42, "CCSD(T)": 10.5}, {"member": "e⁻ + Ru(NMe2)2 → Ru(NMe2)⁺ + NMe2 + 2 e⁻ (X = NMe2, dimethylamido)", "note": "The methods disagree on the spin of Ru(NMe2)⁺: the triplet is lower in ωB97M-V, by up to 0.07 eV. The relaxed Ru(NMe2)⁺ is taken as the quintet in every method. The singlet of Ru(NMe2)⁺ lies too close to its quintet to be sure of its spin.", "ωB97M-V": 9.53, "PBE0-D3(BJ)": 9.48, "r²SCAN-D4": 9.59, "B2GP-PLYP-D3(BJ)": 9.8, "CCSD(T)": 9.86}, {"member": "e⁻ + Ru(OH)2 → Ru(OH)⁺ + OH + 2 e⁻ (X = OH, hydroxo)", "ωB97M-V": 11.56, "PBE0-D3(BJ)": 11.56, "r²SCAN-D4": 11.71, "B2GP-PLYP-D3(BJ)": 11.62, "CCSD(T)": 11.74}, {"member": "e⁻ + Ru(OMe)2 → Ru(OMe)⁺ + OCH3 + 2 e⁻ (X = OMe, methoxo)", "ωB97M-V": 10.61, "PBE0-D3(BJ)": 10.6, "r²SCAN-D4": 10.73, "B2GP-PLYP-D3(BJ)": 10.72, "CCSD(T)": 10.88}, {"member": "e⁻ + Ru(O2CH)2 → Ru(O2CH)⁺ + O2CH + 2 e⁻ (X = O2CH, formato)", "ωB97M-V": 12.29, "PBE0-D3(BJ)": 12.16, "r²SCAN-D4": 12.15, "B2GP-PLYP-D3(BJ)": 12.45, "CCSD(T)": 12.51}, {"member": "e⁻ + Ru(OAc)2 → Ru(OAc)⁺ + OAc + 2 e⁻ (X = OAc, acetato)", "ωB97M-V": 11.94, "PBE0-D3(BJ)": 11.75, "r²SCAN-D4": 11.7, "B2GP-PLYP-D3(BJ)": 11.91}, {"member": "e⁻ + Ru(acac)2 → Ru(acac)⁺ + acac + 2 e⁻ (X = acac, acetylacetonato)", "ωB97M-V": 10.96, "PBE0-D3(BJ)": 10.93, "r²SCAN-D4": 11.12, "B2GP-PLYP-D3(BJ)": 11.18}, {"member": "e⁻ + Ru(Me-amd)2 → Ru(Me-amd)⁺ + Me-amd + 2 e⁻ (X = Me-amd, N,N'-dimethylacetamidinato)", "ωB97M-V": 10.17, "PBE0-D3(BJ)": 10.04, "r²SCAN-D4": 10.07, "B2GP-PLYP-D3(BJ)": 10.41}, {"member": "e⁻ + Ru(dmae)2 → Ru(dmae)⁺ + dmae + 2 e⁻ (X = dmae, 2-dimethylaminoethoxo)", "note": "The singlet of Ru(dmae)2 lies too close to its triplet to be sure of its spin.", "ωB97M-V": 10.84, "PBE0-D3(BJ)": 10.55, "r²SCAN-D4": 10.5, "B2GP-PLYP-D3(BJ)": 10.99}], "agreement": {"margin": 0.05, "all methods": {"on_each_member's_sign": {"agree": 21, "disagree": 0}, "on_each_pair's_order": {"agree": 180, "disagree": 16, "too_close_to_tell": 14}}, "PBE0-D3(BJ) against ωB97M-V": {"on_each_member's_sign": {"agree": 21, "disagree": 0}, "on_each_pair's_order": {"agree": 197, "disagree": 3, "too_close_to_tell": 10}, "mean_difference": -0.0533, "mean_absolute_difference_as_percent_of_the_mean_size": 0.7, "mean_absolute_difference_in_changes_between_members_as_percent_of_their_mean_size": 10.0}, "r²SCAN-D4 against ωB97M-V": {"on_each_member's_sign": {"agree": 21, "disagree": 0}, "on_each_pair's_order": {"agree": 194, "disagree": 6, "too_close_to_tell": 10}, "mean_difference": 0.0133, "mean_absolute_difference_as_percent_of_the_mean_size": 1.3, "mean_absolute_difference_in_changes_between_members_as_percent_of_their_mean_size": 17.7}, "B2GP-PLYP-D3(BJ) against ωB97M-V": {"on_each_member's_sign": {"agree": 21, "disagree": 0}, "on_each_pair's_order": {"agree": 192, "disagree": 7, "too_close_to_tell": 11}, "mean_difference": 0.149, "mean_absolute_difference_as_percent_of_the_mean_size": 1.6, "mean_absolute_difference_in_changes_between_members_as_percent_of_their_mean_size": 16.7}, "CCSD(T) against ωB97M-V": {"on_each_member's_sign": {"agree": 13, "disagree": 0}, "on_each_pair's_order": {"agree": 72, "disagree": 3, "too_close_to_tell": 3}, "mean_difference": 0.162, "mean_absolute_difference_as_percent_of_the_mean_size": 1.7, "mean_absolute_difference_in_changes_between_members_as_percent_of_their_mean_size": 13.3}}}, {"quantity": "the threshold at 0 K of dissociative attachment, with the electron on what remains, in eV", "methods_and_checks": ["A threshold is the least energy that an electron has to bring for the parts at rest, with no barrier or resonance calculated, and a negative one means that the step gives out energy. Single points in PySCF, in a triple-zeta basis with diffuse functions (quadruple zeta for CCSD(T)), on ωB97X-D3(BJ) structures, with a shared spin–orbit shift and, unless the value is vertical, zero-point energy. A member may never have been made. Each ion has the lowest form that any start reached. Other isomers weren't searched for, and may lie lower. Thresholds of attachment aren't checked against measurements."], "members": [{"member": "e⁻ + RuCp2 → RuCp⁻ + Cp (X = Cp)", "note": "The methods disagree on the spin of RuCp⁻: in CCSD(T) the triplet, at the neutral's structure, is 0.06 eV below the relaxed quintet that is given, in electronic energy. The methods disagree on the spin of RuCp⁻: the triplet is lower in B2GP-PLYP-D3(BJ), by up to 0.09 eV. The relaxed RuCp⁻ is taken as the quintet in every method. ωB97M-V is 0.35 eV from CCSD(T) for this value, so the main value is unsure. Its own record has more doubts.", "ωB97M-V": 5.37, "PBE0-D3(BJ)": 5.3, "r²SCAN-D4": 5.16, "B2GP-PLYP-D3(BJ)": 5.9, "CCSD(T)": 5.73}, {"member": "e⁻ + Ru(MeCp)2 → Ru(MeCp)⁻ + MeCp (X = MeCp, methylcyclopentadienyl)", "note": "The methods disagree on the spin of Ru(MeCp)⁻: the quintet is lower in ωB97M-V, by up to 0.05 eV. The relaxed Ru(MeCp)⁻ is taken as the triplet in every method.", "ωB97M-V": 5.5, "PBE0-D3(BJ)": 5.33, "r²SCAN-D4": 5.15, "B2GP-PLYP-D3(BJ)": 5.8}, {"member": "e⁻ + Ru(EtCp)2 → Ru(EtCp)⁻ + EtCp (X = EtCp, ethylcyclopentadienyl)", "note": "The methods disagree on the spin of Ru(EtCp)⁻: the quintet is lower in ωB97M-V, by up to 0.06 eV. The relaxed Ru(EtCp)⁻ is taken as the triplet in every method.", "ωB97M-V": 5.53, "PBE0-D3(BJ)": 5.34, "r²SCAN-D4": 5.15, "B2GP-PLYP-D3(BJ)": 5.82}, {"member": "e⁻ + Ru(iPrCp)2 → Ru(iPrCp)⁻ + iPrCp (X = iPrCp, isopropylcyclopentadienyl)", "note": "The methods disagree on the spin of Ru(iPrCp)⁻: the quintet is lower in ωB97M-V, by up to 0.07 eV. The relaxed Ru(iPrCp)⁻ is taken as the triplet in every method.", "ωB97M-V": 5.57, "PBE0-D3(BJ)": 5.37, "r²SCAN-D4": 5.19, "B2GP-PLYP-D3(BJ)": 5.86}, {"member": "e⁻ + Ru(dmpd)2 → Ru(dmpd)⁻ + dmpd (X = dmpd, 2,4-dimethylpentadienyl)", "note": "In the reference determinant of B2GP-PLYP-D3(BJ), dmpd is a mixture of spins (⟨S²⟩ is 0.94, against 0.75 for a pure doublet), which makes B2GP-PLYP-D3(BJ) less sure.", "ωB97M-V": 4.25, "PBE0-D3(BJ)": 4.02, "r²SCAN-D4": 3.86, "B2GP-PLYP-D3(BJ)": 4.68}, {"member": "e⁻ + Ru(allyl)2 → Ru(allyl)⁻ + allyl (X = allyl, allyl)", "note": "The triplet of Ru(allyl)2 lies too close to its singlet to be sure of its spin. The triplet of Ru(allyl)⁻ lies too close to its singlet to be sure of its spin. Its own record has more doubts.", "ωB97M-V": 2.78, "PBE0-D3(BJ)": 2.69, "r²SCAN-D4": 2.66, "B2GP-PLYP-D3(BJ)": 3.0, "CCSD(T)": 2.92}, {"member": "e⁻ + RuH2 → RuH⁻ + H (X = H)", "note": "In ωB97M-V, RuH⁻ is a mixture of spins (⟨S²⟩ is 2.32, against 2.00 for a pure triplet), and no energy is corrected for that.", "ωB97M-V": 1.96, "PBE0-D3(BJ)": 1.9, "r²SCAN-D4": 1.94, "B2GP-PLYP-D3(BJ)": 2.01, "CCSD(T)": 1.88}, {"member": "e⁻ + RuMe2 → RuMe⁻ + CH3 (X = Me)", "note": "In ωB97M-V, RuMe⁻ is a mixture of spins (⟨S²⟩ is 2.24, against 2.00 for a pure triplet), and no energy is corrected for that.", "ωB97M-V": 1.61, "PBE0-D3(BJ)": 1.64, "r²SCAN-D4": 1.53, "B2GP-PLYP-D3(BJ)": 1.7, "CCSD(T)": 1.49}, {"member": "e⁻ + RuF2 → RuF⁻ + F (X = F)", "ωB97M-V": 3.91, "PBE0-D3(BJ)": 3.9, "r²SCAN-D4": 3.99, "B2GP-PLYP-D3(BJ)": 3.86, "CCSD(T)": 3.77}, {"member": "e⁻ + RuCl2 → RuCl⁻ + Cl (X = Cl)", "ωB97M-V": 2.57, "PBE0-D3(BJ)": 2.67, "r²SCAN-D4": 2.71, "B2GP-PLYP-D3(BJ)": 2.52, "CCSD(T)": 2.48}, {"member": "e⁻ + RuBr2 → RuBr⁻ + Br (X = Br)", "ωB97M-V": 1.82, "PBE0-D3(BJ)": 2.03, "r²SCAN-D4": 2.09, "B2GP-PLYP-D3(BJ)": 1.89, "CCSD(T)": 1.82}, {"member": "e⁻ + RuI2 → RuI⁻ + I (X = I)", "ωB97M-V": 1.01, "PBE0-D3(BJ)": 1.28, "r²SCAN-D4": 1.33, "B2GP-PLYP-D3(BJ)": 1.17, "CCSD(T)": 1.07}, {"member": "e⁻ + Ru(NH2)2 → Ru(NH2)⁻ + NH2 (X = NH2, amido)", "note": "The methods disagree on the spin of Ru(NH2)⁻: the quintet is lower in B2GP-PLYP-D3(BJ), by up to 0.04 eV. The relaxed Ru(NH2)⁻ is taken as the triplet in every method. The quintet of Ru(NH2)2 lies too close to its triplet to be sure of its spin. Its own record has more doubts.", "ωB97M-V": 2.35, "PBE0-D3(BJ)": 2.4, "r²SCAN-D4": 2.37, "B2GP-PLYP-D3(BJ)": 2.48, "CCSD(T)": 2.32}, {"member": "e⁻ + Ru(NMe2)2 → Ru(NMe2)⁻ + NMe2 (X = NMe2, dimethylamido)", "note": "In ωB97M-V, Ru(NMe2)⁻ is a mixture of spins (⟨S²⟩ is 2.46, against 2.00 for a pure triplet), and no energy is corrected for that.", "ωB97M-V": 2.1, "PBE0-D3(BJ)": 2.2, "r²SCAN-D4": 2.21, "B2GP-PLYP-D3(BJ)": 2.44, "CCSD(T)": 2.29}, {"member": "e⁻ + Ru(OH)2 → Ru(OH)⁻ + OH (X = OH, hydroxo)", "note": "The triplet of Ru(OH)⁻ lies too close to its quintet to be sure of its spin.", "ωB97M-V": 3.03, "PBE0-D3(BJ)": 3.05, "r²SCAN-D4": 3.03, "B2GP-PLYP-D3(BJ)": 3.01, "CCSD(T)": 2.9}, {"member": "e⁻ + Ru(OMe)2 → Ru(OMe)⁻ + OCH3 (X = OMe, methoxo)", "note": "The triplet of Ru(OMe)⁻ lies too close to its quintet to be sure of its spin.", "ωB97M-V": 2.48, "PBE0-D3(BJ)": 2.5, "r²SCAN-D4": 2.49, "B2GP-PLYP-D3(BJ)": 2.56, "CCSD(T)": 2.44}, {"member": "e⁻ + Ru(O2CH)2 → Ru(O2CH)⁻ + O2CH (X = O2CH, formato)", "ωB97M-V": 3.54, "PBE0-D3(BJ)": 3.3, "r²SCAN-D4": 3.22, "B2GP-PLYP-D3(BJ)": 3.49, "CCSD(T)": 3.53}, {"member": "e⁻ + Ru(OAc)2 → Ru(OAc)⁻ + OAc (X = OAc, acetato)", "ωB97M-V": 3.7, "PBE0-D3(BJ)": 3.44, "r²SCAN-D4": 3.34, "B2GP-PLYP-D3(BJ)": 3.49}, {"member": "e⁻ + Ru(acac)2 → Ru(acac)⁻ + acac (X = acac, acetylacetonato)", "ωB97M-V": 3.88, "PBE0-D3(BJ)": 3.84, "r²SCAN-D4": 3.94, "B2GP-PLYP-D3(BJ)": 4.0}, {"member": "e⁻ + Ru(Me-amd)2 → Ru(Me-amd)⁻ + Me-amd (X = Me-amd, N,N'-dimethylacetamidinato)", "ωB97M-V": 3.97, "PBE0-D3(BJ)": 3.87, "r²SCAN-D4": 3.78, "B2GP-PLYP-D3(BJ)": 4.16}, {"member": "e⁻ + Ru(dmae)2 → Ru(dmae)⁻ + dmae (X = dmae, 2-dimethylaminoethoxo)", "note": "The singlet of Ru(dmae)2 lies too close to its triplet to be sure of its spin.", "ωB97M-V": 4.73, "PBE0-D3(BJ)": 4.43, "r²SCAN-D4": 4.28, "B2GP-PLYP-D3(BJ)": 4.88}], "agreement": {"margin": 0.05, "all methods": {"on_each_member's_sign": {"agree": 21, "disagree": 0}, "on_each_pair's_order": {"agree": 192, "disagree": 8, "too_close_to_tell": 10}}, "PBE0-D3(BJ) against ωB97M-V": {"on_each_member's_sign": {"agree": 21, "disagree": 0}, "on_each_pair's_order": {"agree": 200, "disagree": 1, "too_close_to_tell": 9}, "mean_difference": -0.0552, "mean_absolute_difference_as_percent_of_the_mean_size": 3.9, "mean_absolute_difference_in_changes_between_members_as_percent_of_their_mean_size": 11.0}, "r²SCAN-D4 against ωB97M-V": {"on_each_member's_sign": {"agree": 21, "disagree": 0}, "on_each_pair's_order": {"agree": 197, "disagree": 5, "too_close_to_tell": 8}, "mean_difference": -0.107, "mean_absolute_difference_as_percent_of_the_mean_size": 5.9, "mean_absolute_difference_in_changes_between_members_as_percent_of_their_mean_size": 16.5}, "B2GP-PLYP-D3(BJ) against ωB97M-V": {"on_each_member's_sign": {"agree": 21, "disagree": 0}, "on_each_pair's_order": {"agree": 199, "disagree": 2, "too_close_to_tell": 9}, "mean_difference": 0.146, "mean_absolute_difference_as_percent_of_the_mean_size": 5.3, "mean_absolute_difference_in_changes_between_members_as_percent_of_their_mean_size": 12.4}, "CCSD(T) against ωB97M-V": {"on_each_member's_sign": {"agree": 13, "disagree": 0}, "on_each_pair's_order": {"agree": 75, "disagree": 0, "too_close_to_tell": 3}, "mean_difference": 0.00846, "mean_absolute_difference_as_percent_of_the_mean_size": 4.0, "mean_absolute_difference_in_changes_between_members_as_percent_of_their_mean_size": 12.7}}}]}